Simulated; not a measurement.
{"formula": "BaScSe2F", "space_group": "P4/mmm", "property": "orbital make-up of the electronic states", "method": {"name": "r²SCAN, with Löwdin's projections of the states", "program": "our DFT code", "known_error": "In our tests on 61 crystals, our DFT code and VASP agreed within 0.05 eV on a centre and 1 point on a share nine times in ten, but another choice of orbitals often changes a share by 10 to 60% of itself, and typically moves a centre by 0.1 eV, or by 0.3 for an early metal's d and 0.7 for a metal's p."}, "notes": ["Our DFT code projects the states on free atoms' orbitals, made orthogonal by Löwdin's method, and our own script averages over energy, so counts and shares are approximate.", "A shell's centre is the mean energy of the middle 80% of its filled states, over all its element's atoms, and its marks are the means around their 10% and 90% points. Its count includes its share of the bonds, so a formally empty shell has one too.", "What a shell has below the lowest energy that is counted, as in the 2s bands of N, O and F, is left out, so its count can be short.", "Energies are from the valence-band top, and states are counted down to −12 eV, or −17 for Ba 5p. A shell may have gaps between its marks, so its centre is a mean and needn't be a level. Weight in a distant band can pull a mark far out, and the centre too.", "The shares of the highest filled and the lowest empty state are means over any states that are degenerate with them. Those within 0.3 eV can differ, since a flatter band nearby can outweigh that state.", "The rest of the states lies in shells that aren't named, such as most elements' outer s, or in no orbital, as between the atoms. Most metals' empty p shells aren't projected on, so their neighbours' counts and shares take in part of that weight.", "The empty d shell of Ba is projected on for the shares, and not for the counts.", "The d shells of Ba and Sc are wide enough to take in part of the neighbours' states, so their weight in the filled states can be too high.", "These states are calculated without spin–orbit coupling, which would split Ba 5p and Se 4p.", "The remaining notes are on the crystal's structure and ground state.", "The gap in r²SCAN is typically 20 to 30% too narrow, by our tests."], "values": {"filled_shells": {"Ba 5p": {"electrons_per_atom": 6.0, "centre_eV": -12.64, "lower_mark_eV": -13.2, "upper_mark_eV": -11.6}, "Sc 3d": {"electrons_per_atom": 1.4, "centre_eV": -3.26, "lower_mark_eV": -8.0, "upper_mark_eV": -1.1}, "Se 4p": {"electrons_per_atom": 5.1, "centre_eV": -1.82, "lower_mark_eV": -3.1, "upper_mark_eV": -0.8}, "F 2p": {"electrons_per_atom": 5.6, "centre_eV": -5.8, "lower_mark_eV": -6.9, "upper_mark_eV": -5.2}}, "shares_within_0.3_eV_of_the_valence_band_top_percent": {"Se 4p": 93, "Ba 5d": 5, "the rest": 2}, "shares_within_0.3_eV_of_the_conduction_band_bottom_percent": {"Sc 3d": 79, "Ba 5d": 13, "Se 4p": 4, "the rest": 3}, "shares_of_the_highest_filled_state_percent": {"Se 4p": 98, "the rest": 2}, "shares_of_the_lowest_empty_state_percent": {"Sc 3d": 80, "Ba 5d": 17, "the rest": 3}}, "structure": {"cell": {"a": 5.359, "c": 4.164}, "sites": [["Ba", "1a", 0, 0, 0], ["Sc", "1d", 0.5, 0.5, 0.5], ["Se", "2e", 0, 0.5, 0.5], ["F", "1c", 0.5, 0.5, 0]], "relaxed_in": "r²SCAN", "starting_structure": "a calculated one from the Alexandria database"}, "ground_state": {"method": "r²SCAN", "program": "our DFT code", "energy_above_hull_meV_per_atom": 4, "magnetic_order": "none"}, "notes_on_the_results": {"notes": ["The highest energy at which Ba 5p holds most of the states is −12.41 eV, with no empty range between that and the next filled states."]}, "run_times": {"this_property": ["Our DFT code, r²SCAN single point with density of states, 2 runs (5 atoms, 150 k-points, 1,573-point k-mesh for the density of states): 15 to 17 s each on 4 vCPUs (AMD EPYC).", "Of these, the runs added for the analysis of the shells (methods run: r²SCAN) used 60 vCPU-seconds.", "Of these, the runs added for the analysis of the band edges (methods run: r²SCAN) used 68 vCPU-seconds.", "A calculation may also rest on runs that weren't added for it."]}}